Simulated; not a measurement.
{"formula": "MgTaMoO6", "space_group": "P4_2nm", "property": "band gap and magnetic moments under pressure", "method": {"name": "r²SCAN+U (U = 2.7 eV on Mo), from cells of slightly less and more volume with the shape and atoms relaxed, at 0 K", "program": "dft", "known_error": "In our tests of r²SCAN on nine mostly stiff crystals without moments, the gap's dE/d ln V was on average 1.0 eV from the measured one and its dE/dP 7 meV per GPa, though a soft crystal's error per GPa can be many times that, and those tests say nothing of a magnet's slopes."}, "notes": ["The slopes leave out spin–orbit coupling, which can change them.", "The remaining notes are on the crystal's structure and ground state.", "The gap in r²SCAN+U may be too narrow, but a U on Mo or W can also open a gap in a crystal that is really a metal.", "r²SCAN+U can choose the wrong magnetic order, or give one to a crystal that really has none.", "A U can give moments to a compound with one d electron that really has none, as it does the metal SrVO₃, and VO₂, whose ions really pair."], "caution": "Some of these results are doubtful; see the notes after them.", "values": {"gap_slope_with_pressure_meV_per_GPa": -4.2, "gap_slope_with_log_volume_eV": 0.83, "least_direct_gap_slope_with_log_volume_eV": 0.75, "log_moment_slope_with_log_volume": 0.4, "hydrostatic_bulk_modulus_GPa": 196}, "structure": {"cell": {"a": 4.656, "c": 9.31}, "sites": [["Mg", "2a", 0, 0, 0], ["Ta", "2a", 0, 0, 0.3402], ["Mo", "2a", 0, 0, 0.6684], ["O", "4c", 0.1922, 0.1922, 0.4992], ["O", "4c", 0.2029, 0.2029, 0.8272], ["O", "4c", 0.2103, 0.2103, 0.1762]], "relaxed_in": "r²SCAN+U (U = 2.7 eV on Mo)", "starting_structure": "a calculated one from the Alexandria database"}, "ground_state": {"method": "r²SCAN+U", "program": "dft", "energy_above_hull_meV_per_atom": 43, "band_gap_eV": 1.5, "band_gap_with_spin_orbit_eV": 1.5, "magnetic_order": "ferromagnetic", "kind_of_order_is_decided_in_this_method": false}, "notes_on_the_results": {"notes": ["With 2% less and more volume (steps of 0.02 in ln V), and the shape and atoms relaxed, in the same magnetic order, the pressure changes by +4.10 and −3.73 GPa, which is a bulk modulus of 196 GPa. Each 1% of volume changes a by 0.35% and c by 0.30%.", "The r²SCAN+U gap changes by −16 meV when squeezed and by +18 meV when stretched, so dE/d ln V is 0.83 eV and dE/dP is −4.2 meV per GPa.", "The least direct gap changes by −14 meV when squeezed and by +16 meV when stretched, so its dE/d ln V is 0.75 eV and its dE/dP is −3.8 meV per GPa.", "The integral of the spin density's size, which is 0.14 μB per atom, changes by −0.77% when squeezed and by +0.83% when stretched, so d ln m/d ln V is 0.40. The net moment doesn't change.", "A slope of under 1 eV in the volume is within the method's error, so even its sign is unsure.", "The remaining notes are on the crystal's structure and ground state.", "The magnetic order is undecided, since the lowest states are too close to rank with confidence.", "The gap depends on the order: in r²SCAN+U and on the same k-points, another state, with opposed spins and no net moment, has a gap that is 0.17 eV wider."]}, "run_times": {"this_property": ["r²SCAN+U relaxation in a fixed cell, 5 runs (18 atoms, 192 k-points, spin-polarised): from 22 s to 76 s (both of those: 6 steps) on 16 vCPUs, summing to 3.8 min.", "r²SCAN+U single point with band energies, 3 runs (18 atoms, 192 k-points, bands at 35 k-points, spin-polarised): 25 to 26 s each on 16 vCPUs (Intel Xeon), summing to 77 s.", "Together these used 81 vCPU-minutes."]}}